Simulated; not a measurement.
{"formula": "CuSbSe", "space_group": "P2_13", "property": "relaxed structure and formation energy", "method": {"name": "r²SCAN", "program": "dft", "known_error": "On compounds other than oxides and halides in our tests, it missed measured formation enthalpies by 0.06 eV per atom and volumes by 1.6% on average. Its competing phases and elements may have used any of our builds. Put on one zero, their energies agreed within 0.13 meV per atom in nine of ten, but about one magnetic run in fifty ended in another state."}, "notes": ["A learned potential took the relaxation's first steps, and DFT finished it. No distortion of lower symmetry was looked for, except any that an order of spins or orbitals brings, so the crystal may be unstable against one.", "The values with spin–orbit coupling rest on a further run, with no atom moved. All the others leave it out.", "The hull is built from a list of measured and predicted phases of these elements, in the same method. Most of those were relaxed by a learned potential and then loosely by DFT, which in a few left the potential's cell as it was.", "In our tests the cohesive energies of 22 transition metals missed by 0.4 eV per atom on average, and a compound carries its elements' errors in proportion.", "The states at the Fermi level are averaged over about 0.1 eV.", "The formation energy is relative to fcc Cu, rhombohedral Sb and trigonal Se."], "structure": {"cell": {"a": 6.304}, "sites": [["Cu", "4a", 0.2599, 0.2599, 0.2599], ["Sb", "4a", 0.6267, 0.6267, 0.6267], ["Se", "4a", 0.8686, 0.8686, 0.8686]], "relaxed_in": "r²SCAN", "before_relaxation": {"source": "a calculated one from the Alexandria database", "space_group": "P2_13", "cell": {"a": 6.335}, "sites": [["Cu", "4a", 0.2613, 0.2613, 0.2613], ["Sb", "4a", 0.6261, 0.6261, 0.6261], ["Se", "4a", 0.8711, 0.8711, 0.8711]]}}, "values": {"formation_energy_eV_per_atom": -0.082, "energy_above_hull_meV_per_atom": 85, "cohesive_energy_eV_per_atom": 3.07, "band_gap_eV": 0.0, "states_at_fermi_level_per_eV_per_atom": 0.53, "unenhanced_sommerfeld_coefficient_mJ_per_K2_per_mol_of_atoms": 1.24, "density_g_per_cm3": 7.01, "volume_Å3_per_atom": 20.87, "magnetic_order": "none", "formation_energy_with_spin_orbit_eV_per_atom": -0.082, "band_gap_with_spin_orbit_eV": 0.0, "states_at_fermi_level_with_spin_orbit_per_eV_per_atom": 0.52, "dimensions_of_bonding": 3, "is_polar": false, "nearest_neighbours_Å": {"Cu–Se": 2.57, "Sb–Se": 2.64}, "neighbours": {"Cu": "3 Se at 2.57 Å and 3 Sb at 2.67 Å", "Sb": "1 Se at 2.64 Å and 3 Cu at 2.67 Å [6 more Se at 3.52 to 3.57 Å]", "Se": "3 Cu at 2.57 Å and 1 Sb at 2.64 Å"}, "shortest_distances_of_other_pairs_Å": {"Sb–Sb": 3.86}, "lowest_mixture_of_other_formulas": [{"formula": "CuSbSe2", "space_group": "Pnma", "share_of_atoms": 0.667, "formation_energy_eV_per_atom": -0.251, "structure_is_from": "the Materials Project"}, {"formula": "Cu", "share_of_atoms": 0.167}, {"formula": "Sb", "share_of_atoms": 0.167}], "energy_above_that_mixture_meV_per_atom": 85}, "notes_on_the_results": {"notes": ["Through its 3 Se, Cu shares corners with 6 Cu (Cu–Se–Cu 116°). That count leaves out Sb.", "Another structure of this formula, one built by analogy with a form of CuAsSe, in space group Pnma, lies 85 meV per atom below the crystal. That structure has a formation energy of −0.167 eV per atom and 24.8 Å³ per atom, and is listed with 12 atoms in its primitive cell. On its own mesh of k-points, that structure's gap is zero in r²SCAN.", "No lower state came from starting with parallel or opposed spins."]}, "run_times": {"relaxation_and_ground_state": ["The learned potential PET-MAD, first guess at the structure, which DFT may not use (12 atoms): 12 s on 4 vCPUs (Intel Xeon).", "r²SCAN single point, 6 runs (12 atoms): from 14 s (128 k-points, light settings) to 37 s (128 k-points, spin-polarised, light settings) on 4 vCPUs (Intel Xeon), summing to 2.8 min.", "r²SCAN single point, 5 runs (spin-polarised, light settings): from 18 s (24 atoms, 4×4×4 k-mesh) to 46 s (24 atoms, 64 k-points) on 16 vCPUs, summing to 2.8 min.", "r²SCAN relaxation (12 atoms, 250 k-points, 5 steps): 9 s on 16 vCPUs (AMD EPYC).", "r²SCAN single point with band energies (12 atoms, 250 k-points, bands at 60 k-points): 10 s on 16 vCPUs (AMD EPYC).", "r²SCAN single point with density of states (12 atoms, 5×5×5 k-mesh, 10×10×10 k-mesh for the density of states): 9 s on 16 vCPUs (AMD EPYC).", "r²SCAN+SOC single point with density of states (12 atoms, 5×5×5 k-mesh, 10×10×10 k-mesh for the density of states): 25 s on 16 vCPUs (AMD EPYC).", "Together these used 70 vCPU-minutes."]}}